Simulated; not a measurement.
{"material": "amorphous Si₀.₅Ti₀.₅O₁.₂₂N₀.₅₂ on InGaP₂", "family": "amorphous insulators on silicon, germanium and other cubic channels", "design": {"channel": "InGaP2", "host": "Ti", "guest": "Si", "share": 0.5, "nitrogen": 0.3}, "what": "one cell of amorphous Si₀.₅Ti₀.₅O₁.₂₂N₀.₅₂", "formula": "Ti21N22O51Si21", "method": "Quenched from the melt with the learned potential PET-MAD, which also gave the vibrations, and relaxed with its cell in r²SCAN (our DFT code). The gap with vibrations is from one snapshot, so its difference from the gap at rest is noisy. A gap is at Γ. It passes over one filled level for every 20 anions, and up to as many empty ones that are spread over fewer than ten atoms. The optical permittivity is from r²SCAN in VASP.", "check_against_measurements": {"summary": "This method failed its check, against internal photoemission from one group on 12 channels and photoemission from seven groups on silicon. Between channels, a change in the insulator's conduction edge over the channel's valence edge was 0.68 eV off (root mean square), where 0.5 was allowed and predicting no change gives 0.70. A change of insulator was 0.69 eV off for electrons, against 0.64, and 0.87 for holes, against 0.92. Without silica, both were about twice as far off as predicting no change. Against internal photoemission, the conduction edges of insulators other than silica lay 0.5 eV too low on silicon, on average, and 0.5 eV too high on germanium. Barriers for holes were 0.7 eV too high on average, and Al₂O₃'s and HfO₂'s on silicon 0.9 to 2.3 eV too high. Nine of the alloy channels weren't compared, SiGe among them. The channel's gap, which the barrier for electrons subtracts, is unchecked, as are the density, the permittivity and the bonds.", "properties": {}}, "caveats": ["By our own rule, a cell is partly crystallised if its cations' strongest Bragg peak is over half a perfect crystal's. Glassy ones have 0.15 to 0.4 of it, and some lie between.", "The hybrid's gaps of these glasses can miss those of real films by about 2 eV either way. Silica's is 9.9 eV against a measured 8.9 (Afanas'ev and Stesmans, 2000)."], "quench_ps": 14.7, "partly_crystallised": false, "density_g_cm3": 2.541, "optical_permittivity_zz": 3.417, "gap_ev": {"r2scan": 2.838, "hse06": 3.88, "dielectric_dependent_pbe0": 4.941, "dielectric_dependent_pbe0_with_vibrations": 5.043}, "cations": {"Si": {"anions_around": 4.0, "median_bond_angstrom": 1.661}, "Ti": {"anions_around": 4.619, "median_bond_angstrom": 1.888}}, "largest_force_left_ev_angstrom": 0.052, "structure_from_learned_potential": {"lattice_angstrom": [[12.159, 0.0, 0.0], [0.0, 12.159, 0.0], [0.0, 0.0, 12.159]], "sites_fractional": [["N", 0.0152, 0.8973, 0.8035], ["Si", 0.608, 0.7275, 0.6626], ["N", 0.4675, 0.3613, 0.9127], ["N", 0.0169, 0.238, 0.5827], ["Si", 0.0045, 0.419, 0.8044], ["O", 0.8002, 0.8914, 0.7959], ["Ti", 0.4165, 0.3123, 0.0745], ["Ti", 0.8236, 0.7038, 0.2975], ["Ti", 0.2409, 0.6844, 0.024], ["O", 0.3586, 0.9783, 0.4269], ["O", 0.2469, 0.1893, 0.8744], ["Si", 0.8358, 0.69, 0.0286], ["O", 0.3525, 0.2626, 0.4508], ["Ti", 0.7455, 0.239, 0.8572], ["O", 0.1448, 0.2169, 0.2087], ["O", 0.1087, 0.0587, 0.6514], ["Si", 0.0696, 0.5731, 0.4333], ["Ti", 0.1472, 0.9429, 0.7396], ["N", 0.4406, 0.2936, 0.6895], ["Ti", 0.309, 0.9048, 0.1738], ["N", 0.1274, 0.8763, 0.4599], ["N", 0.1601, 0.6862, 0.8919], ["O", 0.5654, 0.9252, 0.4012], ["O", 0.0569, 0.4465, 0.4709], ["O", 0.9209, 0.7987, 0.3537], ["Ti", 0.1429, 0.0847, 0.1377], ["O", 0.6413, 0.9485, 0.9406], ["N", 0.2588, 0.3376, 0.0483], ["Ti", 0.4962, 0.4952, 0.9701], ["N", 0.1792, 0.9717, 0.2348], ["O", 0.0022, 0.4351, 0.6713], ["Ti", 0.7735, 0.423, 0.7038], ["N", 0.287, 0.6997, 0.515], ["O", 0.8092, 0.7296, 0.1499], ["O", 0.8523, 0.557, 0.03], ["O", 0.1881, 0.5805, 0.3552], ["O", 0.1527, 0.6396, 0.1419], ["Si", 0.4407, 0.2498, 0.3508], ["Ti", 0.2109, 0.9818, 0.3935], ["N", 0.1331, 0.4567, 0.8532], ["O", 0.5111, 0.3659, 0.366], ["Si", 0.4911, 0.4881, 0.4178], ["Ti", 0.0244, 0.7501, 0.8521], ["N", 0.2881, 0.0679, 0.0645], ["Si", 0.1511, 0.328, 0.1366], ["Si", 0.1153, 0.5607, 0.2381], ["Ti", 0.9453, 0.2197, 0.9747], ["O", 0.4163, 0.0421, 0.874], ["O", 0.7957, 0.5578, 0.34], ["O", 0.6441, 0.3747, 0.7631], ["N", 0.0626, 0.6695, 0.5329], ["Si", 0.5253, 0.3026, 0.7966], ["O", 0.6748, 0.615, 0.7026], ["O", 0.0215, 0.1046, 0.0456], ["Ti", 0.7498, 0.546, 0.4771], ["Si", 0.2945, 0.0719, 0.92], ["O", 0.9628, 0.6757, 0.7375], ["O", 0.6022, 0.5359, 0.4747], ["O", 0.055, 0.3215, 0.0395], ["O", 0.3257, 0.7927, 0.2701], ["Si", 0.4076, 0.1115, 0.1466], ["Si", 0.0694, 0.1164, 0.5323], ["O", 0.6139, 0.7952, 0.7817], ["Si", 0.0736, 0.3672, 0.5796], ["Ti", 0.5474, 0.0767, 0.9339], ["N", 0.4336, 0.9954, 0.2207], ["N", 0.0167, 0.2757, 0.8379], ["N", 0.4329, 0.5837, 0.3393], ["O", 0.3129, 0.5627, 0.9553], ["O", 0.9729, 0.0519, 0.4663], ["O", 0.3038, 0.813, 0.0476], ["Ti", 0.9452, 0.188, 0.7151], ["O", 0.6509, 0.8019, 0.5639], ["Ti", 0.3646, 0.6119, 0.6107], ["Si", 0.799, 0.4569, 0.9543], ["N", 0.8705, 0.4674, 0.8289], ["O", 0.8425, 0.6418, 0.5506], ["O", 0.183, 0.8146, 0.6691], ["O", 0.8521, 0.137, 0.8802], ["O", 0.1724, 0.1179, 0.4505], ["Si", 0.47, 0.0084, 0.359], ["N", 0.4965, 0.1604, 0.0496], ["Si", 0.9046, 0.923, 0.7195], ["Si", 0.6723, 0.8598, 0.4433], ["O", 0.2853, 0.5748, 0.7322], ["Si", 0.9446, 0.7048, 0.6067], ["N", 0.3926, 0.2343, 0.2186], ["Si", 0.2229, 0.5648, 0.8494], ["O", 0.2204, 0.9766, 0.8634], ["O", 0.5099, 0.1361, 0.3777], ["N", 0.6017, 0.1874, 0.8411], ["O", 0.8928, 0.051, 0.6848], ["Ti", 0.644, 0.627, 0.8584], ["O", 0.2011, 0.3596, 0.6129], ["O", 0.1232, 0.4331, 0.2116], ["Ti", 0.1728, 0.3134, 0.9195], ["O", 0.4063, 0.478, 0.5322], ["O", 0.7331, 0.7397, 0.9425], ["O", 0.8191, 0.2737, 0.7164], ["N", 0.6652, 0.5047, 0.9436], ["Ti", 0.3494, 0.3324, 0.5834], ["O", 0.6997, 0.7586, 0.3594], ["N", 0.8115, 0.318, 0.9821], ["Si", 0.6975, 0.8567, 0.8682], ["O", 0.7786, 0.938, 0.4508], ["O", 0.9424, 0.7468, 0.977], ["Si", 0.1672, 0.7723, 0.5413], ["O", 0.4707, 0.4471, 0.1096], ["O", 0.0041, 0.5889, 0.3114], ["N", 0.9222, 0.8441, 0.6039], ["Ti", 0.3245, 0.6732, 0.3617], ["O", 0.4821, 0.6936, 0.6436], ["O", 0.7861, 0.4251, 0.5574], ["Ti", 0.9286, 0.9095, 0.4598], ["O", 0.5052, 0.6298, 0.8872]]}, "structure_after_r2scan": {"lattice_angstrom": [[12.163, 0.435, -0.246], [0.435, 11.988, -0.031], [-0.246, -0.031, 12.207]], "sites_fractional": [["N", 0.015, 0.9029, 0.8054], ["Si", 0.6035, 0.7272, 0.669], ["N", 0.4692, 0.3647, 0.9161], ["N", 0.0089, 0.2421, 0.5779], ["Si", 0.001, 0.4283, 0.797], ["O", 0.8027, 0.8856, 0.7893], ["Ti", 0.4199, 0.3146, 0.08], ["Ti", 0.839, 0.6928, 0.2991], ["Ti", 0.2443, 0.6818, 0.0278], ["O", 0.357, 0.9779, 0.4228], ["O", 0.2483, 0.1872, 0.8715], ["Si", 0.8422, 0.6889, 0.0332], ["O", 0.3529, 0.2627, 0.4472], ["Ti", 0.7466, 0.2415, 0.8488], ["O", 0.1536, 0.2215, 0.2059], ["O", 0.0994, 0.054, 0.6477], ["Si", 0.0664, 0.5717, 0.4319], ["Ti", 0.1452, 0.9399, 0.7413], ["N", 0.4323, 0.2931, 0.6936], ["Ti", 0.3167, 0.9006, 0.1757], ["N", 0.1272, 0.8732, 0.4511], ["N", 0.1609, 0.6927, 0.8944], ["O", 0.5608, 0.9023, 0.4004], ["O", 0.0431, 0.4463, 0.4629], ["O", 0.9167, 0.8028, 0.3513], ["Ti", 0.1493, 0.0887, 0.1323], ["O", 0.6562, 0.9534, 0.942], ["N", 0.2613, 0.3403, 0.0476], ["Ti", 0.4945, 0.4979, 0.975], ["N", 0.1824, 0.9723, 0.229], ["O", 0.9996, 0.4449, 0.6652], ["Ti", 0.7534, 0.446, 0.7073], ["N", 0.2878, 0.6924, 0.5134], ["O", 0.8101, 0.725, 0.1546], ["O", 0.8611, 0.5533, 0.032], ["O", 0.1835, 0.5694, 0.3592], ["O", 0.1644, 0.647, 0.1529], ["Si", 0.4448, 0.2437, 0.3545], ["Ti", 0.2085, 0.9777, 0.3886], ["N", 0.1303, 0.4637, 0.8489], ["O", 0.5173, 0.3542, 0.3765], ["Si", 0.4906, 0.4813, 0.4217], ["Ti", 0.0189, 0.7553, 0.8597], ["N", 0.2934, 0.0642, 0.0626], ["Si", 0.1545, 0.3314, 0.1312], ["Si", 0.1144, 0.5661, 0.2371], ["Ti", 0.9531, 0.2212, 0.9624], ["O", 0.4217, 0.0357, 0.8748], ["O", 0.8118, 0.5456, 0.3461], ["O", 0.6337, 0.3773, 0.7665], ["N", 0.0649, 0.668, 0.5328], ["Si", 0.5229, 0.3047, 0.798], ["O", 0.67, 0.6087, 0.7141], ["O", 0.0256, 0.1033, 0.0417], ["Ti", 0.7467, 0.5646, 0.4708], ["Si", 0.2991, 0.0661, 0.9191], ["O", 0.971, 0.6778, 0.741], ["O", 0.5988, 0.541, 0.4662], ["O", 0.0609, 0.3217, 0.0299], ["O", 0.333, 0.7943, 0.2776], ["Si", 0.4111, 0.1081, 0.1456], ["Si", 0.0593, 0.1154, 0.5276], ["O", 0.6137, 0.8006, 0.7847], ["Si", 0.0651, 0.3687, 0.5746], ["Ti", 0.5506, 0.0788, 0.9325], ["N", 0.439, 0.9901, 0.2209], ["N", 0.0179, 0.2818, 0.8291], ["N", 0.4189, 0.5699, 0.3364], ["O", 0.3144, 0.5579, 0.9544], ["O", 0.9606, 0.0546, 0.4624], ["O", 0.3101, 0.8048, 0.0509], ["Ti", 0.9392, 0.1936, 0.7095], ["O", 0.6524, 0.7933, 0.5724], ["Ti", 0.3672, 0.6096, 0.6171], ["Si", 0.8038, 0.4603, 0.9514], ["N", 0.8658, 0.4781, 0.8255], ["O", 0.8475, 0.6448, 0.5547], ["O", 0.1845, 0.8128, 0.6657], ["O", 0.8632, 0.1382, 0.8679], ["O", 0.1601, 0.1138, 0.4472], ["Si", 0.4691, 0.999, 0.3599], ["N", 0.4948, 0.1578, 0.0501], ["Si", 0.9022, 0.9286, 0.7167], ["Si", 0.6737, 0.8447, 0.451], ["O", 0.2859, 0.5733, 0.7334], ["Si", 0.9495, 0.7048, 0.6095], ["N", 0.4002, 0.2329, 0.2198], ["Si", 0.2207, 0.5661, 0.8467], ["O", 0.2262, 0.9718, 0.8627], ["O", 0.5123, 0.1231, 0.385], ["N", 0.605, 0.1865, 0.8433], ["O", 0.8815, 0.0571, 0.6783], ["Ti", 0.6336, 0.635, 0.871], ["O", 0.1956, 0.3595, 0.6046], ["O", 0.114, 0.4399, 0.2007], ["Ti", 0.1742, 0.3163, 0.915], ["O", 0.4133, 0.4746, 0.5381], ["O", 0.7392, 0.7402, 0.9436], ["O", 0.8132, 0.2851, 0.7148], ["N", 0.6659, 0.5092, 0.9493], ["Ti", 0.345, 0.3333, 0.5801], ["O", 0.7128, 0.7322, 0.3811], ["N", 0.8173, 0.3187, 0.9726], ["Si", 0.7056, 0.8577, 0.8658], ["O", 0.7678, 0.9316, 0.4558], ["O", 0.9458, 0.7464, 0.9883], ["Si", 0.1656, 0.7697, 0.5388], ["O", 0.4723, 0.4504, 0.1118], ["O", 0.0014, 0.6025, 0.3054], ["N", 0.9273, 0.8474, 0.6031], ["Ti", 0.313, 0.6685, 0.3581], ["O", 0.4783, 0.6988, 0.6498], ["O", 0.7751, 0.444, 0.5669], ["Ti", 0.9208, 0.9121, 0.4598], ["O", 0.4964, 0.6411, 0.8979]]}, "run_times": ["r²SCAN and HSE06 on the channel's crystal in our DFT code (8 atoms): 85 s on 16 vCPUs (Intel Xeon).", "melt, quench and vibrations of the glass with PET-MAD, 6 runs (115 atoms): 1,496 to 3,101 s each on 4 vCPUs (AMD EPYC).", "r²SCAN relaxation of the glass in our DFT code, 6 runs (115 atoms): 349 to 1,073 s each on 16 vCPUs (Intel Xeon).", "levels of the glass in our DFT code, once with HSE06 and twice with dielectric-dependent PBE0, 6 runs (115 atoms): 582 to 804 s each on 16 vCPUs (Intel Xeon).", "melt and quench of the insulator on the channel with PET-MAD, 10 runs (241 atoms): 625 to 1,534 s each on 16 vCPUs (AMD EPYC, Intel Xeon).", "r²SCAN relaxation of the stack in our DFT code, 10 runs (241 atoms): 265 to 491 s each on 16 vCPUs (Intel Xeon)."]}